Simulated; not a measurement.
{"material": "amorphous Al₀.₈Ta₀.₂O₁.₄₆N₀.₁₆ on GaN", "family": "amorphous insulators on GaN and silicon carbide", "design": {"channel": "GaN", "host": "Al", "guest": "Ta", "share": 0.2, "nitrogen": 0.1}, "what": "one periodic stack of amorphous Al₀.₈Ta₀.₂O₁.₄₆N₀.₁₆ and GaN(0001), with two interfaces", "formula": "Al37Ga120Ta9H18N128O75", "method": "Quenched from the melt with the learned potential PET-MAD, and partly relaxed in r²SCAN with the channel's inner planes held. The barriers use this stack's line-up, HSE06 edges for the channel, and dielectric-dependent PBE0 edges for the vibrating glass. The channel is two mirrored halves, whose backs are capped with hydrogen and face each other across a gap.", "check_against_measurements": {"summary": "Barriers for holes were compared with 18 photoemission values from three groups, mostly of simple oxides on GaN. A change of insulator within one group's values was 0.63 eV off, against 1.03 eV for predicting no change, but among the metal oxides alone it was hardly better than predicting no change. Barriers for electrons failed the same check (1.6 eV off, no better than no change), and oxynitrides, the interface's own dipole and the other properties are unchecked.", "properties": {"barrier for holes": {"bar": "missed, with an error in a change of 0.63 eV, where 0.5 was allowed and predicting no change gives 1.03", "least_change_taken_as_resolved": "0.65 eV"}}, "failed": {"barrier for electrons": "an error in a change of 1.63 eV, against a bar of 0.50 and 1.60 for predicting no change"}}, "known_limit": "Against 12 measured cases on GaN and SiC, ten of this method's conduction edges were within about 0.8 eV, as often high as low. MgO's was about 3 eV too low, and that of an oxide of Al and Ti 1.5 eV too high. So a change in the barrier for electrons between insulators was no better than predicting none.", "caveats": ["By our own rule, a cell is partly crystallised if its cations' strongest Bragg peak is over half a perfect crystal's. Glassy ones have 0.15 to 0.4 of it, and some lie between.", "The hybrid's gaps of these glasses can miss those of real films by about 2 eV either way. Silica's is 9.9 eV against a measured 8.9 (Afanas'ev and Stesmans, 2000), and MgO's barriers on GaN are 2.3 eV for holes and 0.1 for electrons, against a measured 1.2 and 2.8 (Supardan and colleagues, 2019)."], "against_photoemission": "This very pair wasn't compared. In the check's Al₂O₃ on GaN, the insulator's conduction edge over the channel's valence edge is 0.13 eV above the median of 3 series of measurements (whose values span 0.8 eV), and the barrier for holes is within 0.1 eV of the median of 2 series of measurements (whose values span 0.8 eV). Nitrogen moves the valence edge, and this design may miss by another amount.", "quench_ps": 13.8, "partly_crystallised": false, "strongest_bragg_peak_of_the_cations": 0.162, "barriers_ev": {"electrons": 2.199, "holes": 0.916}, "r2scan_gap_at_one_k_point_ev": 1.476, "largest_force_left_ev_angstrom": 0.109, "structure_from_learned_potential": {"lattice_angstrom": [[9.567, 5.524, 0.0], [-9.567, 5.524, 0.0], [0.0, 0.0, 46.136]], "sites_fractional": [["Ga", 0.0016, 0.5002, 0.6056], ["Ga", 0.17, 0.8421, 0.6115], ["Ga", 0.0065, 0.006, 0.6029], ["Ga", 0.1688, 0.3378, 0.6091], ["Ga", 0.3336, 0.6725, 0.6081], ["Ga", 0.3348, 0.1724, 0.6085], ["Ga", 0.4983, 0.4979, 0.6087], ["Ga", 0.672, 0.8296, 0.6082], ["Ga", 0.5034, 0.004, 0.6082], ["Ga", 0.6694, 0.3315, 0.6068], ["Ga", 0.8302, 0.6588, 0.6071], ["Ga", 0.8346, 0.1578, 0.6101], ["N", 0.1675, 0.6738, 0.5945], ["N", 0.336, 0.0041, 0.595], ["N", 0.1732, 0.1766, 0.5923], ["N", 0.3352, 0.5056, 0.5947], ["N", 0.5051, 0.8358, 0.596], ["N", 0.5041, 0.335, 0.5946], ["N", 0.6648, 0.6622, 0.5938], ["N", 0.8324, 0.9961, 0.5929], ["N", 0.6708, 0.1643, 0.5944], ["N", 0.8348, 0.4967, 0.5927], ["N", 0.0002, 0.8302, 0.5954], ["N", 0.9982, 0.3284, 0.5952], ["Ga", 0.1671, 0.6686, 0.552], ["Ga", 0.3333, 0.0004, 0.5524], ["Ga", 0.1687, 0.1694, 0.5509], ["Ga", 0.3336, 0.5005, 0.5522], ["Ga", 0.5009, 0.8336, 0.5524], ["Ga", 0.5003, 0.3336, 0.552], ["Ga", 0.666, 0.6659, 0.5517], ["Ga", 0.8322, 0.9997, 0.5512], ["Ga", 0.6675, 0.1661, 0.552], ["Ga", 0.8333, 0.4994, 0.551], ["Ga", 0.0006, 0.8317, 0.5521], ["Ga", 0.9997, 0.3315, 0.5522], ["N", 0.0, 0.5, 0.538], ["N", 0.1667, 0.8333, 0.538], ["N", 0.0, 0.0, 0.538], ["N", 0.1667, 0.3333, 0.538], ["N", 0.3333, 0.6667, 0.538], ["N", 0.3333, 0.1667, 0.538], ["N", 0.5, 0.5, 0.538], ["N", 0.6667, 0.8333, 0.538], ["N", 0.5, 0.0, 0.538], ["N", 0.6667, 0.3333, 0.538], ["N", 0.8333, 0.6667, 0.538], ["N", 0.8333, 0.1667, 0.538], ["Ga", 0.0, 0.5, 0.4956], ["Ga", 0.1667, 0.8333, 0.4956], ["Ga", 0.0, 0.0, 0.4956], ["Ga", 0.1667, 0.3333, 0.4956], ["Ga", 0.3333, 0.6667, 0.4956], ["Ga", 0.3333, 0.1667, 0.4956], ["Ga", 0.5, 0.5, 0.4956], ["Ga", 0.6667, 0.8333, 0.4956], ["Ga", 0.5, 0.0, 0.4956], ["Ga", 0.6667, 0.3333, 0.4956], ["Ga", 0.8333, 0.6667, 0.4956], ["Ga", 0.8333, 0.1667, 0.4956], ["N", 0.1667, 0.6667, 0.4817], ["N", 0.3333, 1.0, 0.4817], ["N", 0.1667, 0.1667, 0.4817], ["N", 0.3333, 0.5, 0.4817], ["N", 0.5, 0.8333, 0.4817], ["N", 0.5, 0.3333, 0.4817], ["N", 0.6667, 0.6667, 0.4817], ["N", 0.8333, 1.0, 0.4817], ["N", 0.6667, 0.1667, 0.4817], ["N", 0.8333, 0.5, 0.4817], ["N", 0.0, 0.8333, 0.4817], ["N", 1.0, 0.3333, 0.4817], ["Ga", 0.1667, 0.6667, 0.4393], ["Ga", 0.3333, 1.0, 0.4393], ["Ga", 0.1667, 0.1667, 0.4393], ["Ga", 0.3333, 0.5, 0.4393], ["Ga", 0.5, 0.8333, 0.4393], ["Ga", 0.5, 0.3333, 0.4393], ["Ga", 0.6667, 0.6667, 0.4393], ["Ga", 0.8333, 1.0, 0.4393], ["Ga", 0.6667, 0.1667, 0.4393], ["Ga", 0.8333, 0.5, 0.4393], ["Ga", 0.0, 0.8333, 0.4393], ["Ga", 1.0, 0.3333, 0.4393], ["N", 0.0, 0.5, 0.4254], ["N", 0.1667, 0.8333, 0.4254], ["N", 0.0, 0.0, 0.4254], ["N", 0.1667, 0.3333, 0.4254], ["N", 0.3333, 0.6667, 0.4254], ["N", 0.3333, 0.1667, 0.4254], ["N", 0.5, 0.5, 0.4254], ["N", 0.6667, 0.8333, 0.4254], ["N", 0.5, 0.0, 0.4254], ["N", 0.6667, 0.3333, 0.4254], ["N", 0.8333, 0.6667, 0.4254], ["N", 0.8333, 0.1667, 0.4254], ["Ga", 0.0, 0.5, 0.383], ["Ga", 0.1667, 0.8333, 0.383], ["Ga", 0.0, 0.0, 0.383], ["Ga", 0.1667, 0.3333, 0.383], ["Ga", 0.3333, 0.6667, 0.383], ["Ga", 0.3333, 0.1667, 0.383], ["Ga", 0.5, 0.5, 0.383], ["Ga", 0.6667, 0.8333, 0.383], ["Ga", 0.5, 0.0, 0.383], ["Ga", 0.6667, 0.3333, 0.383], ["Ga", 0.8333, 0.6667, 0.383], ["Ga", 0.8333, 0.1667, 0.383], ["N", 0.1667, 0.6667, 0.3691], ["N", 0.3333, 1.0, 0.3691], ["N", 0.1667, 0.1667, 0.3691], ["N", 0.3333, 0.5, 0.3691], ["N", 0.5, 0.8333, 0.3691], ["N", 0.5, 0.3333, 0.3691], ["N", 0.6667, 0.6667, 0.3691], ["N", 0.8333, 1.0, 0.3691], ["N", 0.6667, 0.1667, 0.3691], ["N", 0.8333, 0.5, 0.3691], ["N", 0.0, 0.8333, 0.3691], ["N", 1.0, 0.3333, 0.3691], ["H", 0.3333, 1.0, 0.347], ["H", 0.1667, 0.1667, 0.347], ["H", 0.3333, 0.5, 0.347], ["H", 0.5, 0.8333, 0.347], ["H", 0.6667, 0.6667, 0.347], ["H", 0.6667, 0.1667, 0.347], ["H", 0.8333, 0.5, 0.347], ["H", 0.0, 0.8333, 0.347], ["H", 1.0, 0.3333, 0.347], ["Ga", 0.9966, 0.5008, 0.0026], ["Ga", 0.1674, 0.8349, 0.0031], ["Ga", 0.0028, 0.0011, 0.0013], ["Ga", 0.1592, 0.3279, 0.999], ["Ga", 0.3335, 0.6633, 0.9986], ["Ga", 0.3327, 0.1664, 0.0005], ["Ga", 0.5062, 0.4966, 0.9978], ["Ga", 0.6638, 0.831, 0.9989], ["Ga", 0.4922, 0.9955, 0.0013], ["Ga", 0.6656, 0.3338, 0.0028], ["Ga", 0.8406, 0.678, 0.9974], ["Ga", 0.8295, 0.1637, 0.0001], ["N", 0.1674, 0.6657, 0.0151], ["N", 0.3318, 0.002, 0.0155], ["N", 0.1682, 0.1684, 0.0149], ["N", 0.3347, 0.4945, 0.0113], ["N", 0.499, 0.8312, 0.0134], ["N", 0.4977, 0.3316, 0.0143], ["N", 0.6682, 0.6668, 0.0127], ["N", 0.8315, 0.9977, 0.0129], ["N", 0.6643, 0.1635, 0.0146], ["N", 0.8307, 0.5062, 0.0136], ["N", 0.0003, 0.8335, 0.0149], ["N", 0.9951, 0.3318, 0.0138], ["Ga", 0.1677, 0.6667, 0.0567], ["Ga", 0.3335, 0.0009, 0.0571], ["Ga", 0.1674, 0.1672, 0.0565], ["Ga", 0.3338, 0.499, 0.0549], ["Ga", 0.4998, 0.8326, 0.0559], ["Ga", 0.499, 0.3334, 0.0565], ["Ga", 0.6671, 0.6664, 0.0554], ["Ga", 0.8328, 0.9994, 0.0559], ["Ga", 0.6666, 0.1659, 0.0566], ["Ga", 0.8332, 0.502, 0.0563], ["Ga", 0.9993, 0.8326, 0.0568], ["Ga", 0.9997, 0.3328, 0.0563], ["N", 0.0, 0.5, 0.0702], ["N", 0.1667, 0.8333, 0.0702], ["N", 0.0, 0.0, 0.0702], ["N", 0.1667, 0.3333, 0.0702], ["N", 0.3333, 0.6667, 0.0702], ["N", 0.3333, 0.1667, 0.0702], ["N", 0.5, 0.5, 0.0702], ["N", 0.6667, 0.8333, 0.0702], ["N", 0.5, 0.0, 0.0702], ["N", 0.6667, 0.3333, 0.0702], ["N", 0.8333, 0.6667, 0.0702], ["N", 0.8333, 0.1667, 0.0702], ["Ga", 0.0, 0.5, 0.1126], ["Ga", 0.1667, 0.8333, 0.1126], ["Ga", 0.0, 0.0, 0.1126], ["Ga", 0.1667, 0.3333, 0.1126], ["Ga", 0.3333, 0.6667, 0.1126], ["Ga", 0.3333, 0.1667, 0.1126], ["Ga", 0.5, 0.5, 0.1126], ["Ga", 0.6667, 0.8333, 0.1126], ["Ga", 0.5, 0.0, 0.1126], ["Ga", 0.6667, 0.3333, 0.1126], ["Ga", 0.8333, 0.6667, 0.1126], ["Ga", 0.8333, 0.1667, 0.1126], ["N", 0.1667, 0.6667, 0.1265], ["N", 0.3333, 1.0, 0.1265], ["N", 0.1667, 0.1667, 0.1265], ["N", 0.3333, 0.5, 0.1265], ["N", 0.5, 0.8333, 0.1265], ["N", 0.5, 0.3333, 0.1265], ["N", 0.6667, 0.6667, 0.1265], ["N", 0.8333, 1.0, 0.1265], ["N", 0.6667, 0.1667, 0.1265], ["N", 0.8333, 0.5, 0.1265], ["N", 0.0, 0.8333, 0.1265], ["N", 1.0, 0.3333, 0.1265], ["Ga", 0.1667, 0.6667, 0.1689], ["Ga", 0.3333, 1.0, 0.1689], ["Ga", 0.1667, 0.1667, 0.1689], ["Ga", 0.3333, 0.5, 0.1689], ["Ga", 0.5, 0.8333, 0.1689], ["Ga", 0.5, 0.3333, 0.1689], ["Ga", 0.6667, 0.6667, 0.1689], ["Ga", 0.8333, 1.0, 0.1689], ["Ga", 0.6667, 0.1667, 0.1689], ["Ga", 0.8333, 0.5, 0.1689], ["Ga", 0.0, 0.8333, 0.1689], ["Ga", 1.0, 0.3333, 0.1689], ["N", 0.0, 0.5, 0.1828], ["N", 0.1667, 0.8333, 0.1828], ["N", 0.0, 0.0, 0.1828], ["N", 0.1667, 0.3333, 0.1828], ["N", 0.3333, 0.6667, 0.1828], ["N", 0.3333, 0.1667, 0.1828], ["N", 0.5, 0.5, 0.1828], ["N", 0.6667, 0.8333, 0.1828], ["N", 0.5, 0.0, 0.1828], ["N", 0.6667, 0.3333, 0.1828], ["N", 0.8333, 0.6667, 0.1828], ["N", 0.8333, 0.1667, 0.1828], ["Ga", 0.0, 0.5, 0.2252], ["Ga", 0.1667, 0.8333, 0.2252], ["Ga", 0.0, 0.0, 0.2252], ["Ga", 0.1667, 0.3333, 0.2252], ["Ga", 0.3333, 0.6667, 0.2252], ["Ga", 0.3333, 0.1667, 0.2252], ["Ga", 0.5, 0.5, 0.2252], ["Ga", 0.6667, 0.8333, 0.2252], ["Ga", 0.5, 0.0, 0.2252], ["Ga", 0.6667, 0.3333, 0.2252], ["Ga", 0.8333, 0.6667, 0.2252], ["Ga", 0.8333, 0.1667, 0.2252], ["N", 0.1667, 0.6667, 0.239], ["N", 0.3333, 1.0, 0.239], ["N", 0.1667, 0.1667, 0.239], ["N", 0.3333, 0.5, 0.239], ["N", 0.5, 0.8333, 0.239], ["N", 0.5, 0.3333, 0.239], ["N", 0.6667, 0.6667, 0.239], ["N", 0.8333, 1.0, 0.239], ["N", 0.6667, 0.1667, 0.239], ["N", 0.8333, 0.5, 0.239], ["N", 0.0, 0.8333, 0.239], ["N", 1.0, 0.3333, 0.239], ["H", 0.3333, 1.0, 0.2612], ["H", 0.1667, 0.1667, 0.2612], ["H", 0.3333, 0.5, 0.2612], ["H", 0.5, 0.8333, 0.2612], ["H", 0.6667, 0.6667, 0.2612], ["H", 0.6667, 0.1667, 0.2612], ["H", 0.8333, 0.5, 0.2612], ["H", 0.0, 0.8333, 0.2612], ["H", 1.0, 0.3333, 0.2612], ["O", 0.4215, 0.589, 0.8676], ["O", 0.9069, 0.7937, 0.8385], ["O", 0.161, 0.1947, 0.8082], ["Al", 0.9731, 0.4107, 0.7137], ["Al", 0.3158, 0.2049, 0.8289], ["Al", 0.5358, 0.7877, 0.874], ["Al", 0.3262, 0.9315, 0.8476], ["O", 0.1884, 0.8379, 0.9631], ["O", 0.0438, 0.2834, 0.8546], ["O", 0.2175, 0.6974, 0.7568], ["Ta", 0.9611, 0.3824, 0.8728], ["Al", 0.961, 0.2061, 0.934], ["O", 0.6294, 0.1783, 0.807], ["Al", 0.0616, 0.9033, 0.8615], ["O", 0.9668, 0.4671, 0.7483], ["O", 0.0045, 0.5052, 0.646], ["O", 0.459, 0.5042, 0.8114], ["Al", 0.1453, 0.0452, 0.6676], ["Al", 0.5032, 0.0186, 0.8967], ["N", 0.8058, 0.099, 0.6516], ["O", 0.1334, 0.5589, 0.699], ["O", 0.8785, 0.0086, 0.9243], ["N", 0.798, 0.3393, 0.8547], ["N", 0.2334, 0.4389, 0.7602], ["O", 0.2786, 0.2886, 0.861], ["Al", 0.8412, 0.929, 0.8321], ["O", 0.5692, 0.4963, 0.9588], ["O", 0.3339, 0.9081, 0.9114], ["O", 0.4898, 0.3807, 0.9067], ["O", 0.9083, 0.5943, 0.6929], ["O", 0.537, 0.5739, 0.7541], ["O", 0.6566, 0.5729, 0.8578], ["Al", 0.7856, 0.1768, 0.7966], ["O", 0.6976, 0.3153, 0.6465], ["Al", 0.685, 0.6595, 0.9436], ["Al", 0.1668, 0.5336, 0.6626], ["O", 0.0403, 0.0061, 0.9632], ["O", 0.1635, 0.0098, 0.9204], ["Ta", 0.3999, 0.5683, 0.7789], ["Ta", 0.0806, 0.5299, 0.7814], ["N", 0.3797, 0.7981, 0.8641], ["O", 0.0764, 0.9111, 0.7854], ["Al", 0.7012, 0.8903, 0.9256], ["Al", 0.6114, 0.4966, 0.8207], ["O", 0.9672, 0.3289, 0.7982], ["Al", 0.3182, 0.3467, 0.668], ["N", 0.5085, 0.3251, 0.84], ["O", 0.6481, 0.7965, 0.9588], ["O", 0.7985, 0.1506, 0.9591], ["Al", 0.1727, 0.1553, 0.9429], ["Ta", 0.1951, 0.3094, 0.7262], ["Al", 0.6075, 0.3741, 0.9329], ["O", 0.0216, 0.2829, 0.7155], ["O", 0.782, 0.5905, 0.6451], ["O", 0.671, 0.7235, 0.9084], ["O", 0.1981, 0.3973, 0.6488], ["Ta", 0.693, 0.1567, 0.67], ["N", 0.272, 0.6206, 0.8065], ["O", 0.4813, 0.0165, 0.9617], ["O", 0.6333, 0.0666, 0.7057], ["Al", 0.8438, 0.4785, 0.6637], ["Ta", 0.8974, 0.7497, 0.7926], ["O", 0.3107, 0.1966, 0.6467], ["O", 0.4983, 0.0759, 0.8611], ["Al", 0.17, 0.6764, 0.9511], ["N", 0.9636, 0.9125, 0.6873], ["O", 0.8589, 0.7382, 0.9564], ["O", 0.8508, 0.0869, 0.818], ["Al", 0.6172, 0.2392, 0.8445], ["O", 0.1201, 0.8137, 0.72], ["Al", 0.2149, 0.7417, 0.8885], ["Al", 0.7764, 0.7363, 0.8745], ["Al", 0.9756, 0.8991, 0.9305], ["Al", 0.1074, 0.188, 0.8753], ["O", 0.798, 0.8429, 0.7974], ["O", 0.198, 0.1927, 0.6902], ["O", 0.731, 0.0874, 0.7633], ["O", 0.704, 0.6533, 0.6991], ["O", 0.4936, 0.498, 0.6497], ["O", 0.7479, 0.5611, 0.7977], ["Al", 0.8642, 0.9629, 0.6624], ["Al", 0.3433, 0.7971, 0.7842], ["O", 0.7735, 0.5033, 0.9215], ["Ta", 0.9389, 0.7598, 0.7104], ["O", 0.5959, 0.9247, 0.9029], ["O", 0.5051, 0.011, 0.6501], ["O", 0.177, 0.1551, 0.747], ["O", 0.0207, 0.0424, 0.6412], ["Al", 0.0271, 0.2269, 0.8179], ["O", 0.0941, 0.6451, 0.9163], ["O", 0.6667, 0.8481, 0.7276], ["O", 0.3281, 0.1614, 0.9593], ["O", 0.6607, 0.3112, 0.9634], ["O", 0.3579, 0.1578, 0.7926], ["O", 0.1065, 0.2665, 0.9614], ["O", 0.3635, 0.9209, 0.8106], ["O", 1.0, 0.0317, 0.8571], ["Al", 0.346, 0.8667, 0.6655], ["O", 0.3675, 0.8352, 0.7015], ["O", 0.7129, 0.8065, 0.6478], ["O", 0.2398, 0.0389, 0.8455], ["O", 0.8293, 0.3364, 0.6893], ["O", 0.4439, 0.9802, 0.7596], ["O", 0.4826, 0.7788, 0.7692], ["O", 0.1333, 0.5598, 0.8658], ["Al", 0.2932, 0.6268, 0.846], ["O", 0.309, 0.6573, 0.96], ["Al", 0.2128, 0.7236, 0.7195], ["Al", 0.1816, 0.0895, 0.78], ["Al", 0.6434, 0.1557, 0.9497], ["Ta", 0.4656, 0.4342, 0.871], ["O", 0.937, 0.8195, 0.894], ["Al", 0.6713, 0.6945, 0.7337], ["Ta", 0.5912, 0.9541, 0.7407], ["O", 0.1527, 0.8112, 0.863], ["O", 0.341, 0.4403, 0.7011], ["O", 0.2073, 0.8984, 0.6519], ["O", 0.0115, 0.6337, 0.7971], ["O", 0.3039, 0.6977, 0.6481], ["O", 0.5845, 0.1804, 0.916], ["O", 0.7017, 0.8379, 0.8576], ["Al", 0.9241, 0.4948, 0.9286], ["Al", 0.6613, 0.6326, 0.6629], ["N", 0.931, 0.3393, 0.9134], ["Al", 0.4593, 0.0784, 0.7906], ["Al", 0.2985, 0.9907, 0.9415], ["O", 0.8435, 0.7352, 0.7483], ["O", 0.004, 0.5346, 0.9635], ["O", 0.1143, 0.2194, 0.9117]]}, "structure_after_r2scan": {"lattice_angstrom": [[9.567, 5.524, 0.0], [-9.567, 5.524, 0.0], [0.0, 0.0, 46.136]], "sites_fractional": [["Ga", 0.0022, 0.5006, 0.606], ["Ga", 0.1707, 0.8424, 0.6117], ["Ga", 0.0068, 0.0065, 0.6033], ["Ga", 0.169, 0.3376, 0.6092], ["Ga", 0.3343, 0.6726, 0.6085], ["Ga", 0.3352, 0.1726, 0.6084], ["Ga", 0.4987, 0.498, 0.6088], ["Ga", 0.6724, 0.8299, 0.6083], ["Ga", 0.5032, 0.0042, 0.6085], ["Ga", 0.6698, 0.332, 0.607], ["Ga", 0.8309, 0.6594, 0.6074], ["Ga", 0.8344, 0.1577, 0.6106], ["N", 0.1684, 0.6739, 0.5946], ["N", 0.3362, 0.0041, 0.595], ["N", 0.1731, 0.1766, 0.5922], ["N", 0.3356, 0.5058, 0.5947], ["N", 0.5053, 0.836, 0.5961], ["N", 0.5048, 0.3354, 0.5945], ["N", 0.6656, 0.6625, 0.5938], ["N", 0.8327, 0.9966, 0.5931], ["N", 0.671, 0.1646, 0.5945], ["N", 0.8355, 0.4972, 0.5928], ["N", 0.001, 0.8309, 0.5955], ["N", 0.9985, 0.3287, 0.5954], ["Ga", 0.1672, 0.6686, 0.5522], ["Ga", 0.3333, 0.0005, 0.5525], ["Ga", 0.1687, 0.1695, 0.551], ["Ga", 0.3336, 0.5007, 0.5523], ["Ga", 0.5009, 0.8337, 0.5526], ["Ga", 0.5005, 0.3337, 0.5521], ["Ga", 0.6661, 0.6658, 0.5518], ["Ga", 0.8323, 0.9999, 0.5514], ["Ga", 0.6676, 0.1662, 0.5522], ["Ga", 0.8334, 0.4995, 0.5512], ["Ga", 0.0007, 0.8319, 0.5523], ["Ga", 0.9996, 0.3315, 0.5525], ["N", 0.0, 0.5, 0.538], ["N", 0.1667, 0.8333, 0.538], ["N", 0.0, 0.0, 0.538], ["N", 0.1667, 0.3333, 0.538], ["N", 0.3333, 0.6667, 0.538], ["N", 0.3333, 0.1667, 0.538], ["N", 0.5, 0.5, 0.538], ["N", 0.6667, 0.8333, 0.538], ["N", 0.5, 0.0, 0.538], ["N", 0.6667, 0.3333, 0.538], ["N", 0.8333, 0.6667, 0.538], ["N", 0.8333, 0.1667, 0.538], ["Ga", 0.0, 0.5, 0.4956], ["Ga", 0.1667, 0.8333, 0.4956], ["Ga", 0.0, 0.0, 0.4956], ["Ga", 0.1667, 0.3333, 0.4956], ["Ga", 0.3333, 0.6667, 0.4956], ["Ga", 0.3333, 0.1667, 0.4956], ["Ga", 0.5, 0.5, 0.4956], ["Ga", 0.6667, 0.8333, 0.4956], ["Ga", 0.5, 0.0, 0.4956], ["Ga", 0.6667, 0.3333, 0.4956], ["Ga", 0.8333, 0.6667, 0.4956], ["Ga", 0.8333, 0.1667, 0.4956], ["N", 0.1667, 0.6667, 0.4817], ["N", 0.3333, 1.0, 0.4817], ["N", 0.1667, 0.1667, 0.4817], ["N", 0.3333, 0.5, 0.4817], ["N", 0.5, 0.8333, 0.4817], ["N", 0.5, 0.3333, 0.4817], ["N", 0.6667, 0.6667, 0.4817], ["N", 0.8333, 1.0, 0.4817], ["N", 0.6667, 0.1667, 0.4817], ["N", 0.8333, 0.5, 0.4817], ["N", 0.0, 0.8333, 0.4817], ["N", 1.0, 0.3333, 0.4817], ["Ga", 0.1667, 0.6667, 0.4393], ["Ga", 0.3333, 1.0, 0.4393], ["Ga", 0.1667, 0.1667, 0.4393], ["Ga", 0.3333, 0.5, 0.4393], ["Ga", 0.5, 0.8333, 0.4393], ["Ga", 0.5, 0.3333, 0.4393], ["Ga", 0.6667, 0.6667, 0.4393], ["Ga", 0.8333, 1.0, 0.4393], ["Ga", 0.6667, 0.1667, 0.4393], ["Ga", 0.8333, 0.5, 0.4393], ["Ga", 0.0, 0.8333, 0.4393], ["Ga", 1.0, 0.3333, 0.4393], ["N", 0.0, 0.5, 0.4254], ["N", 0.1667, 0.8333, 0.4254], ["N", 0.0, 0.0, 0.4254], ["N", 0.1667, 0.3333, 0.4254], ["N", 0.3333, 0.6667, 0.4254], ["N", 0.3333, 0.1667, 0.4254], ["N", 0.5, 0.5, 0.4254], ["N", 0.6667, 0.8333, 0.4254], ["N", 0.5, 0.0, 0.4254], ["N", 0.6667, 0.3333, 0.4254], ["N", 0.8333, 0.6667, 0.4254], ["N", 0.8333, 0.1667, 0.4254], ["Ga", 0.0, 0.5, 0.383], ["Ga", 0.1667, 0.8333, 0.383], ["Ga", 0.0, 0.0, 0.383], ["Ga", 0.1667, 0.3333, 0.383], ["Ga", 0.3333, 0.6667, 0.383], ["Ga", 0.3333, 0.1667, 0.383], ["Ga", 0.5, 0.5, 0.383], ["Ga", 0.6667, 0.8333, 0.383], ["Ga", 0.5, 0.0, 0.383], ["Ga", 0.6667, 0.3333, 0.383], ["Ga", 0.8333, 0.6667, 0.383], ["Ga", 0.8333, 0.1667, 0.383], ["N", 0.1667, 0.6667, 0.3691], ["N", 0.3333, 1.0, 0.3691], ["N", 0.1667, 0.1667, 0.3691], ["N", 0.3333, 0.5, 0.3691], ["N", 0.5, 0.8333, 0.3691], ["N", 0.5, 0.3333, 0.3691], ["N", 0.6667, 0.6667, 0.3691], ["N", 0.8333, 1.0, 0.3691], ["N", 0.6667, 0.1667, 0.3691], ["N", 0.8333, 0.5, 0.3691], ["N", 0.0, 0.8333, 0.3691], ["N", 1.0, 0.3333, 0.3691], ["H", 0.3333, 1.0, 0.347], ["H", 0.1667, 0.1667, 0.347], ["H", 0.3333, 0.5, 0.347], ["H", 0.5, 0.8333, 0.347], ["H", 0.6667, 0.6667, 0.347], ["H", 0.6667, 0.1667, 0.347], ["H", 0.8333, 0.5, 0.347], ["H", 0.0, 0.8333, 0.347], ["H", 1.0, 0.3333, 0.347], ["Ga", 0.9941, 0.5004, 0.0025], ["Ga", 0.1658, 0.8344, 0.003], ["Ga", 0.0016, 0.0014, 0.0011], ["Ga", 0.1589, 0.3282, 0.9985], ["Ga", 0.3318, 0.663, 0.9979], ["Ga", 0.3324, 0.1667, 0.0], ["Ga", 0.508, 0.4987, 0.9965], ["Ga", 0.6615, 0.8319, 0.9987], ["Ga", 0.4907, 0.9937, 0.0015], ["Ga", 0.665, 0.3327, 0.0024], ["Ga", 0.8377, 0.6786, 0.9973], ["Ga", 0.8292, 0.1627, 0.0003], ["N", 0.1653, 0.6652, 0.0149], ["N", 0.3303, 0.002, 0.0153], ["N", 0.1681, 0.1687, 0.0145], ["N", 0.3349, 0.4948, 0.0107], ["N", 0.4951, 0.8296, 0.0139], ["N", 0.4977, 0.332, 0.0138], ["N", 0.6672, 0.6671, 0.0126], ["N", 0.8314, 0.998, 0.0133], ["N", 0.6636, 0.1628, 0.0146], ["N", 0.8285, 0.5057, 0.0136], ["N", 0.9989, 0.8335, 0.0147], ["N", 0.9951, 0.3323, 0.0136], ["Ga", 0.1676, 0.6667, 0.0566], ["Ga", 0.3333, 0.001, 0.057], ["Ga", 0.1673, 0.1673, 0.0562], ["Ga", 0.3341, 0.4992, 0.0545], ["Ga", 0.4993, 0.8323, 0.0559], ["Ga", 0.4989, 0.3336, 0.056], ["Ga", 0.6668, 0.6663, 0.0551], ["Ga", 0.8326, 0.9992, 0.0559], ["Ga", 0.6664, 0.1658, 0.0565], ["Ga", 0.8326, 0.502, 0.0561], ["Ga", 0.999, 0.8326, 0.0566], ["Ga", 0.9997, 0.3329, 0.0562], ["N", 0.0, 0.5, 0.0702], ["N", 0.1667, 0.8333, 0.0702], ["N", 0.0, 0.0, 0.0702], ["N", 0.1667, 0.3333, 0.0702], ["N", 0.3333, 0.6667, 0.0702], ["N", 0.3333, 0.1667, 0.0702], ["N", 0.5, 0.5, 0.0702], ["N", 0.6667, 0.8333, 0.0702], ["N", 0.5, 0.0, 0.0702], ["N", 0.6667, 0.3333, 0.0702], ["N", 0.8333, 0.6667, 0.0702], ["N", 0.8333, 0.1667, 0.0702], ["Ga", 0.0, 0.5, 0.1126], ["Ga", 0.1667, 0.8333, 0.1126], ["Ga", 0.0, 0.0, 0.1126], ["Ga", 0.1667, 0.3333, 0.1126], ["Ga", 0.3333, 0.6667, 0.1126], ["Ga", 0.3333, 0.1667, 0.1126], ["Ga", 0.5, 0.5, 0.1126], ["Ga", 0.6667, 0.8333, 0.1126], ["Ga", 0.5, 0.0, 0.1126], ["Ga", 0.6667, 0.3333, 0.1126], ["Ga", 0.8333, 0.6667, 0.1126], ["Ga", 0.8333, 0.1667, 0.1126], ["N", 0.1667, 0.6667, 0.1265], ["N", 0.3333, 1.0, 0.1265], ["N", 0.1667, 0.1667, 0.1265], ["N", 0.3333, 0.5, 0.1265], ["N", 0.5, 0.8333, 0.1265], ["N", 0.5, 0.3333, 0.1265], ["N", 0.6667, 0.6667, 0.1265], ["N", 0.8333, 1.0, 0.1265], ["N", 0.6667, 0.1667, 0.1265], ["N", 0.8333, 0.5, 0.1265], ["N", 0.0, 0.8333, 0.1265], ["N", 1.0, 0.3333, 0.1265], ["Ga", 0.1667, 0.6667, 0.1689], ["Ga", 0.3333, 1.0, 0.1689], ["Ga", 0.1667, 0.1667, 0.1689], ["Ga", 0.3333, 0.5, 0.1689], ["Ga", 0.5, 0.8333, 0.1689], ["Ga", 0.5, 0.3333, 0.1689], ["Ga", 0.6667, 0.6667, 0.1689], ["Ga", 0.8333, 1.0, 0.1689], ["Ga", 0.6667, 0.1667, 0.1689], ["Ga", 0.8333, 0.5, 0.1689], ["Ga", 0.0, 0.8333, 0.1689], ["Ga", 1.0, 0.3333, 0.1689], ["N", 0.0, 0.5, 0.1828], ["N", 0.1667, 0.8333, 0.1828], ["N", 0.0, 0.0, 0.1828], ["N", 0.1667, 0.3333, 0.1828], ["N", 0.3333, 0.6667, 0.1828], ["N", 0.3333, 0.1667, 0.1828], ["N", 0.5, 0.5, 0.1828], ["N", 0.6667, 0.8333, 0.1828], ["N", 0.5, 0.0, 0.1828], ["N", 0.6667, 0.3333, 0.1828], ["N", 0.8333, 0.6667, 0.1828], ["N", 0.8333, 0.1667, 0.1828], ["Ga", 0.0, 0.5, 0.2252], ["Ga", 0.1667, 0.8333, 0.2252], ["Ga", 0.0, 0.0, 0.2252], ["Ga", 0.1667, 0.3333, 0.2252], ["Ga", 0.3333, 0.6667, 0.2252], ["Ga", 0.3333, 0.1667, 0.2252], ["Ga", 0.5, 0.5, 0.2252], ["Ga", 0.6667, 0.8333, 0.2252], ["Ga", 0.5, 0.0, 0.2252], ["Ga", 0.6667, 0.3333, 0.2252], ["Ga", 0.8333, 0.6667, 0.2252], ["Ga", 0.8333, 0.1667, 0.2252], ["N", 0.1667, 0.6667, 0.239], ["N", 0.3333, 1.0, 0.239], ["N", 0.1667, 0.1667, 0.239], ["N", 0.3333, 0.5, 0.239], ["N", 0.5, 0.8333, 0.239], ["N", 0.5, 0.3333, 0.239], ["N", 0.6667, 0.6667, 0.239], ["N", 0.8333, 1.0, 0.239], ["N", 0.6667, 0.1667, 0.239], ["N", 0.8333, 0.5, 0.239], ["N", 0.0, 0.8333, 0.239], ["N", 1.0, 0.3333, 0.239], ["H", 0.3333, 1.0, 0.2612], ["H", 0.1667, 0.1667, 0.2612], ["H", 0.3333, 0.5, 0.2612], ["H", 0.5, 0.8333, 0.2612], ["H", 0.6667, 0.6667, 0.2612], ["H", 0.6667, 0.1667, 0.2612], ["H", 0.8333, 0.5, 0.2612], ["H", 0.0, 0.8333, 0.2612], ["H", 1.0, 0.3333, 0.2612], ["O", 0.4143, 0.5842, 0.8676], ["O", 0.8961, 0.7845, 0.8386], ["O", 0.1479, 0.1862, 0.8082], ["Al", 0.9735, 0.4103, 0.7139], ["Al", 0.3047, 0.198, 0.8289], ["Al", 0.5264, 0.7804, 0.874], ["Al", 0.3183, 0.9264, 0.8478], ["O", 0.1821, 0.8354, 0.9628], ["O", 0.0283, 0.2719, 0.8545], ["O", 0.206, 0.6937, 0.7572], ["Ta", 0.9534, 0.3768, 0.8729], ["Al", 0.9525, 0.1981, 0.9338], ["O", 0.6193, 0.173, 0.807], ["Al", 0.053, 0.8958, 0.8614], ["O", 0.9594, 0.4615, 0.7483], ["O", 0.0059, 0.5065, 0.6463], ["O", 0.4477, 0.4961, 0.8108], ["Al", 0.1438, 0.0421, 0.6679], ["Al", 0.4947, 0.0064, 0.8967], ["N", 0.805, 0.0986, 0.6521], ["O", 0.1333, 0.5599, 0.6993], ["O", 0.8681, 0.9973, 0.924], ["N", 0.7905, 0.3361, 0.855], ["N", 0.225, 0.434, 0.7595], ["O", 0.2684, 0.2852, 0.8604], ["Al", 0.8306, 0.9236, 0.8322], ["O", 0.5679, 0.486, 0.958], ["O", 0.3247, 0.8995, 0.9113], ["O", 0.4773, 0.3677, 0.9063], ["O", 0.9063, 0.5938, 0.6936], ["O", 0.529, 0.5716, 0.7536], ["O", 0.647, 0.5639, 0.8574], ["Al", 0.7738, 0.1701, 0.7961], ["O", 0.6975, 0.3173, 0.6467], ["Al", 0.7044, 0.6178, 0.937], ["Al", 0.1682, 0.5341, 0.6631], ["O", 0.0366, 0.0039, 0.9629], ["O", 0.1576, 0.0067, 0.9199], ["Ta", 0.3913, 0.5633, 0.7784], ["Ta", 0.0702, 0.5258, 0.7818], ["N", 0.3723, 0.7931, 0.864], ["O", 0.0632, 0.9047, 0.7855], ["Al", 0.6905, 0.871, 0.9266], ["Al", 0.5988, 0.4872, 0.8201], ["O", 0.9563, 0.3225, 0.7979], ["Al", 0.3177, 0.3454, 0.6681], ["N", 0.4976, 0.3168, 0.8399], ["O", 0.6336, 0.8072, 0.9604], ["O", 0.7987, 0.1492, 0.9594], ["Al", 0.1676, 0.1527, 0.9424], ["Ta", 0.1922, 0.3065, 0.7259], ["Al", 0.5838, 0.3441, 0.9328], ["O", 0.0201, 0.2809, 0.7144], ["O", 0.7841, 0.5925, 0.6453], ["O", 0.6684, 0.7086, 0.9088], ["O", 0.1982, 0.3979, 0.6488], ["Ta", 0.6932, 0.1589, 0.6704], ["N", 0.2629, 0.616, 0.806], ["O", 0.4772, 0.0123, 0.962], ["O", 0.6263, 0.0692, 0.7055], ["Al", 0.8448, 0.4798, 0.6642], ["Ta", 0.8848, 0.7428, 0.793], ["O", 0.3106, 0.1974, 0.6463], ["O", 0.4918, 0.0701, 0.8616], ["Al", 0.1578, 0.6723, 0.9505], ["N", 0.9622, 0.911, 0.6871], ["O", 0.8574, 0.7343, 0.9557], ["O", 0.8385, 0.0795, 0.8175], ["Al", 0.6089, 0.2335, 0.8446], ["O", 0.1169, 0.8151, 0.7198], ["Al", 0.2048, 0.7325, 0.888], ["Al", 0.7692, 0.7294, 0.8736], ["Al", 0.9687, 0.8973, 0.9301], ["Al", 0.0974, 0.1806, 0.8747], ["O", 0.7828, 0.8333, 0.798], ["O", 0.2009, 0.1901, 0.6904], ["O", 0.7172, 0.0798, 0.7629], ["O", 0.701, 0.6527, 0.6991], ["O", 0.4946, 0.4985, 0.6496], ["O", 0.7345, 0.5538, 0.7968], ["Al", 0.8639, 0.9639, 0.6627], ["Al", 0.3348, 0.7935, 0.784], ["O", 0.755, 0.4948, 0.922], ["Ta", 0.9345, 0.7593, 0.7107], ["O", 0.5873, 0.9118, 0.9032], ["O", 0.5043, 0.0117, 0.6501], ["O", 0.1682, 0.1504, 0.7469], ["O", 0.021, 0.0433, 0.6415], ["Al", 0.0146, 0.2199, 0.8174], ["O", 0.0795, 0.6382, 0.9157], ["O", 0.6552, 0.8443, 0.7265], ["O", 0.3271, 0.1604, 0.9583], ["O", 0.6615, 0.3047, 0.9629], ["O", 0.3455, 0.1503, 0.7927], ["O", 0.1038, 0.2639, 0.9609], ["O", 0.3563, 0.9168, 0.8107], ["O", 0.9898, 0.0231, 0.8568], ["Al", 0.347, 0.8678, 0.6661], ["O", 0.3664, 0.8358, 0.7024], ["O", 0.7134, 0.807, 0.6476], ["O", 0.2311, 0.0335, 0.8462], ["O", 0.8302, 0.3372, 0.6894], ["O", 0.4318, 0.9745, 0.7594], ["O", 0.4726, 0.7744, 0.7684], ["O", 0.1287, 0.5534, 0.8662], ["Al", 0.2867, 0.6216, 0.8457], ["O", 0.2914, 0.6459, 0.9598], ["Al", 0.2085, 0.7242, 0.7199], ["Al", 0.1698, 0.0832, 0.7799], ["Al", 0.6408, 0.1464, 0.9498], ["Ta", 0.4563, 0.4273, 0.8709], ["O", 0.9296, 0.8114, 0.8938], ["Al", 0.6638, 0.6931, 0.7334], ["Ta", 0.5777, 0.9481, 0.7399], ["O", 0.1437, 0.803, 0.8624], ["O", 0.3383, 0.4393, 0.7009], ["O", 0.2078, 0.899, 0.6522], ["O", 0.998, 0.6263, 0.7976], ["O", 0.3046, 0.699, 0.6485], ["O", 0.5721, 0.1711, 0.9168], ["O", 0.6921, 0.8299, 0.8577], ["Al", 0.9108, 0.485, 0.9288], ["Al", 0.6622, 0.6336, 0.6628], ["N", 0.9171, 0.3314, 0.9135], ["Al", 0.4493, 0.0736, 0.7904], ["Al", 0.2907, 0.9859, 0.9408], ["O", 0.8353, 0.7344, 0.7482], ["O", 0.9912, 0.5326, 0.9634], ["O", 0.1034, 0.2116, 0.9112]]}, "definitions": "The barrier for holes is the channel's valence edge less the insulator's, and that for electrons is the insulator's conduction edge less the channel's. By our own rule, the glass's valence edge passes over one filled level for every 20 anions, which in oxides usually puts it 0.2 to 0.7 eV under the highest, and with nitrogen can put it further. Its conduction edge passes over up to as many empty levels that are spread over fewer than ten atoms.", "run_times": ["r²SCAN and HSE06 on the channel's crystal (4 atoms): 11 s on 16 vCPUs (Intel Xeon).", "melt, quench and vibrations of the glass with PET-MAD, 6 runs (118 atoms): 2,438 to 2,693 s each on 4 vCPUs (AMD EPYC).", "r²SCAN relaxation of the glass in the DFT code, 6 runs (118 atoms): 90 to 582 s each on 16 vCPUs (AMD EPYC, Intel Xeon).", "levels of the glass in the DFT code, once with HSE06 and twice with dielectric-dependent PBE0, 6 runs (118 atoms): 166 to 440 s each on 16 vCPUs (AMD EPYC, Intel Xeon).", "melt and quench of the insulator on the channel with PET-MAD, 10 runs (297 atoms): 1,401 to 1,637 s each on 16 vCPUs (AMD EPYC).", "r²SCAN relaxation of the stack in the DFT code, 10 runs (387 atoms): 356 to 1,116 s each on 16 vCPUs (AMD EPYC, Intel Xeon)."]}